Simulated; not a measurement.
{"formula": "PdBi2", "space_group": "I4/mmm", "property": "orbital make-up of the electronic states", "method": {"name": "r²SCAN+rVV10, with Löwdin's projections of the states", "program": "our DFT code", "known_error": "In our tests on 61 crystals, our DFT code and VASP agreed within 0.05 eV on a centre and 1 point on a share nine times in ten, but another choice of orbitals often changes a share by 10 to 60% of itself, and typically moves a centre by 0.1 eV, or by 0.3 for an early metal's d and 0.7 for a metal's p."}, "notes": ["Our DFT code projects the states on free atoms' orbitals, made orthogonal by Löwdin's method, and our own script averages over energy, so counts and shares are approximate.", "A shell's centre is the mean energy of the middle 80% of its filled states, over all its element's atoms, and its marks are the means around their 10% and 90% points. Its count includes its share of the bonds, so a formally empty shell has one too.", "Energies are from the Fermi level, and states are counted down to −12 eV, or −17 for Bi 6s and Bi 6p. A shell may have gaps between its marks, so its centre is a mean and needn't be a level. Weight in a distant band can pull a mark far out, and the centre too.", "Densities of states are of both spins, and are converged to about 5%, except beside narrow peaks and in dips. Those at the Fermi level are averaged over about 0.1 eV, so beside a steep edge they take in its tail.", "The rest of the states lies in shells that aren't named, such as most elements' outer s, or in no orbital, as between the atoms. Most metals' empty p shells aren't projected on, so their neighbours' counts and shares take in part of that weight.", "These states are calculated without spin–orbit coupling, which would split Bi 6p.", "The remaining notes are on the crystal's structure and ground state.", "A real form can lie above another if it is made at high pressure or temperature. DFT can also misrank two forms, as r²SCAN puts rutile above anatase, and hcp Co above bcc."], "values": {"filled_shells": {"Pd 4d": {"electrons_per_atom": 9.3, "centre_eV": -3.44, "lower_mark_eV": -4.8, "upper_mark_eV": -1.9}, "Bi 6s": {"electrons_per_atom": 1.9, "centre_eV": -11.1, "lower_mark_eV": -12.9, "upper_mark_eV": -4.7}, "Bi 6p": {"electrons_per_atom": 3.1, "centre_eV": -3.45, "lower_mark_eV": -7.1, "upper_mark_eV": -0.9}}, "states_at_the_fermi_level_per_eV_per_atom": 0.42, "mean_states_per_eV_per_atom_in_ranges_from_the_fermi_level": {"−1.5 to 0 eV": 0.39, "−0.3 to 0 eV": 0.38, "0 to 0.3 eV": 0.45, "0 to 1.5 eV": 0.52}, "shares_at_the_fermi_level_percent": {"Bi 6p": 71, "Pd 4d": 19, "Bi 6s": 5, "the rest": 5}, "states_at_the_fermi_level_per_eV_per_atom_of_its_element": {"Pd 4d": 0.24, "Bi 6s": 0.032, "Bi 6p": 0.44}}, "structure": {"cell": {"a": 3.366, "c": 13.033}, "sites": [["Pd", "2a", 0, 0, 0], ["Bi", "4e", 0, 0, 0.3652]], "relaxed_in": "r²SCAN+rVV10", "starting_structure": "a measured one from the Crystallography Open Database"}, "ground_state": {"method": "r²SCAN+rVV10", "program": "our DFT code", "energy_above_hull_meV_per_atom": 49, "magnetic_order": "none"}, "notes_on_the_results": {"notes": ["Within 1.5 eV of the Fermi level the density of states, per eV and atom and averaged over about 0.1 eV, is highest (0.85) at the lower end of that range. Within 1.5 eV of the Fermi level it is lowest (0.20) at −0.70 eV.", "The remaining notes are on the crystal's structure and ground state.", "The crystal lies 49 meV per atom above another structure of this formula, one from Alexandria in space group Fm-3m."]}, "run_times": {"this_property": ["Our DFT code, r²SCAN+rVV10 single point with density of states (3 atoms, 11×11×11 k-mesh, 20×20×20 k-mesh for the density of states): 10 s on 16 vCPUs (AMD EPYC)."]}}